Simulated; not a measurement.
{"formula": "Ca(BH4)2", "space_group": "I-42d", "property": "elastic stiffness", "method": {"name": "r²SCAN, from the stresses under small strains with the atoms relaxed, at 0 K", "program": "dft", "known_error": "In our tests of r²SCAN on semiconductors and insulators without moments, the bulk modulus was typically 6% from the measured one (167 crystals), and the shear modulus 4%, mostly too high (57)."}, "notes": ["The remaining notes are on the crystal's structure and ground state.", "The gap in r²SCAN is typically 20 to 30% too narrow, by our tests."], "caution": "Some of these results are doubtful; see the notes after them.", "values": {"bulk_modulus_GPa": null, "shear_modulus_GPa": null, "young_modulus_GPa": null, "poisson_ratio": null, "elastically_stable": null, "elastic_constants_GPa": null, "density_g_per_cm3": 1.05}, "measured": ["Measured on Ca(BH4)2 (phase not stated): density 1.069 g/cm³."], "structure": {"cell": {"a": 5.861, "c": 12.893}, "sites": [["Ca", "4a", 0, 0, 0], ["B", "8c", 0, 0, 0.2245], ["H", "16e", 0.1014, 0.1383, 0.8287], ["H", "16e", 0.1096, 0.1264, 0.28]], "relaxed_in": "r²SCAN", "starting_structure": "a calculated one from the Materials Project"}, "ground_state": {"method": "r²SCAN", "program": "dft", "energy_above_hull_meV_per_atom": 27, "magnetic_order": "none"}, "notes_on_the_results": {"notes": ["A strain of about 1% moves atoms by up to 1.60 Å, and that cell ends about 10 meV per atom below the relaxed crystal. So the crystal is unstable, or only a small barrier keeps it from a lower structure, and there are no reliable elastic constants. Atoms of the site H1, counting that element's sites in the structure's order, move furthest, one of them roughly along a, under the strain ε₂ = −1%, ε₅ = +1.5% (x along a and y in the plane of a and b).", "A linear fit to the stresses all the same gives, in GPa, C₁₁ = −31.1, C₁₂ = −45.7, C₁₃ = −20.2, C₃₃ = 24.0, C₄₄ = 8.8, C₆₆ = 9.8 (atoms relaxed under strains of about 1%, x along a and y in the plane of a and b). By those the crystal would be mechanically unstable, but such a fit can't show that it is. These numbers may be far off, and don't count as results.", "That fit includes the lower structure's stress, so its numbers aren't this crystal's.", "The remaining notes are on the crystal's structure and ground state.", "The crystal lies 27 meV per atom above another structure of this formula, one from the Materials Project in space group Fddd."]}, "run_times": {"this_property": ["r²SCAN relaxation in a fixed cell for the elastic constants, 4 runs (22 atoms, 75 k-points): from 11 s (4 steps) to 45 s (14 steps) on 16 vCPUs (Intel Xeon), summing to 95 s."]}}